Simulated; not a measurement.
{"formula": "Ba2PdAu3In4", "space_group": "P-4m2", "property": "electric field gradients and quadrupole couplings", "method": {"name": "r²SCAN", "program": "our DFT code", "known_error": "These runs use's own PAW data, which differ from the ground state's."}, "notes": ["The gradients are for atoms at rest. Vzz is the tensor's principal value of largest size. A coupling is the size of eQVzz/h, for the isotope's tabulated quadrupole moment Q (Stone, IAEA, INDC(NDS)-0833, 2021). A site's number counts its element's sites in the structure's order.", "Spin–orbit coupling is left out, which can move the gradients at and beside Au and In. In our tests it moved some heavy elements' by next to nothing, and Bi's in Bi₂Se₃ by over half."], "caution": "Some of these results are doubtful; see the notes after them.", "structure": {"cell": {"a": 4.853, "c": 11.031}, "sites": [["Ba", "2g", 0, 0.5, 0.2412], ["Pd", "1a", 0, 0, 0], ["Au", "1b", 0.5, 0.5, 0], ["Au", "2g", 0, 0.5, 0.6334], ["In", "1c", 0.5, 0.5, 0.5], ["In", "1d", 0, 0, 0.5], ["In", "2g", 0, 0.5, 0.8857]], "relaxed_in": "r²SCAN", "starting_structure": "a calculated one from the Alexandria database"}, "values": {"sites": {"Ba": {"Vzz_1e21_V_per_m2": -1.28, "asymmetry": 0.5, "isotope": "137Ba", "quadrupole_coupling_size_MHz": 7.32, "highest_NQR_line_MHz": 3.81}, "Pd": {"Vzz_1e21_V_per_m2": 6.79, "asymmetry": 0.0, "isotope": "105Pd", "quadrupole_coupling_size_MHz": 108, "highest_NQR_line_MHz": 32.5}, "Au1": {"Vzz_1e21_V_per_m2": 15.8, "asymmetry": 0.0, "Vzz_axis": "along c", "isotope": "197Au", "quadrupole_coupling_size_MHz": 209, "highest_NQR_line_MHz": 104}, "Au2": {"Vzz_1e21_V_per_m2": -2.21, "asymmetry": 0.16, "Vzz_axis": "along c (towards a neighbouring In)", "isotope": "197Au", "quadrupole_coupling_size_MHz": 29.2, "highest_NQR_line_MHz": 14.7}, "In1": {"Vzz_1e21_V_per_m2": -2.92, "asymmetry": 0.0, "isotope": "115In", "quadrupole_coupling_size_MHz": 54.4, "highest_NQR_line_MHz": 9.07}, "In2": {"Vzz_1e21_V_per_m2": -3.78, "asymmetry": 0.0, "isotope": "115In", "quadrupole_coupling_size_MHz": 70.5, "highest_NQR_line_MHz": 11.8}, "In3": {"Vzz_1e21_V_per_m2": -2.08, "asymmetry": 0.72, "isotope": "115In", "quadrupole_coupling_size_MHz": 38.8, "highest_NQR_line_MHz": 6.18}}}, "ground_state": {"method": "r²SCAN", "program": "our DFT code", "energy_above_hull_meV_per_atom": 10, "magnetic_order": "none"}, "notes_on_the_results": {"notes": ["By Löwdin's projections in our DFT code, Au1's d orbitals hold 9.65 electrons, and dxy + dx²−y² − (dxz + dyz)/2 − dz² is −0.02, with z along the axis of Vzz; Au2's d orbitals hold 9.64 electrons, and dxy + dx²−y² − (dxz + dyz)/2 − dz² is −0.01, with z along the axis of Vzz. These counts move charge from anions to cations, so they compare only between sites with like neighbours, and to about 0.03 electron. A positive imbalance makes Vzz more positive, but uneven p orbitals, which aren't counted, often outweigh it.", "The gradient at Pd is what is left of large parts that cancel. In our repeats of gradients over 0.3 × 10²¹ V/m² that passed our other checks, our DFT code's and VASP's sizes differed by over a quarter at 3 of 36 sites of Pd.", "The gradient at Au1 and Au2 is less sure than the known error says. Those of linear gold(I) were 11 to 38% too small, and those of square-planar gold(III) up to 1.9 mm/s off, most of all where the measured one is near zero.", "At Ba, Pd, In1, In2 and In3, a coarser mesh of k-points may change the gradient by up to a quarter, or by 0.04 × 10²¹ V/m² where it is small."]}, "run_times": {"this_property": ["Our DFT code, r²SCAN single point with electric field gradients (10 atoms, 1,440 k-points): 3.2 min on 4 vCPUs (Intel Xeon).", "Our DFT code, r²SCAN single point with electric field gradients on a coarser k-mesh as a check (10 atoms, 726 k-points): 48 s on 4 vCPUs (Intel Xeon).", "Our DFT code, r²SCAN single point (10 atoms, 384 k-points): 51 s on 4 vCPUs (AMD EPYC).", "Together these used 19 vCPU-minutes."]}}